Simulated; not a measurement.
{"formula": "W3Te2Se4", "space_group": "P-6m2", "property": "point defect", "of": {"defect": "Sm on W's site", "site": ["W", "2h", "1/3", "2/3", 0.3295]}, "method": {"name": "HSE06 supercell at one k-point, with the atoms held where r²SCAN+rVV10 left them after a search in PBEsol, and corrected for its size, with the 4f electrons of Sm held in the core, as many as Sm³⁺ has", "program": "VASP 6.6.1, with our DFT code for the band gap and the permittivities, and pydefect 0.10.1 for the correction", "known_error": "This sort of defect wasn't checked systematically, but donors' levels deeper than 0.1 eV were 0.3 eV from measured ones on average, and anion vacancies' 0.5 eV; any level at which the 4f shell of Sm gains or loses an electron is missing, and so is any charge that needs one."}, "notes": ["No charge more negative than −1 was calculated, though it may reach one, so a level may be missing. This Sm has three valence electrons fewer than the W that it replaces, so the defect could take electrons as far as a charge of −3, and may well have further acceptor levels. Only the nearest neighbours are listed, so longer bonds may be left out.", "The remaining notes are on the crystal's structure and ground state.", "Without spin–orbit coupling, a narrow gap in r²SCAN+rVV10 of a compound of Sb, Te, Hg or Tl can be too wide as well as too narrow.", "With spin–orbit coupling a gap in r²SCAN+rVV10 is usually too narrow, so it needn't be nearer the real one than the gap without."], "caution": "Some of these results are doubtful; see the notes after them.", "structure": {"cell": {"a": 3.373, "c": 20.91}, "sites": [["W", "1a", 0, 0, 0], ["W", "2h", "1/3", "2/3", 0.3295], ["Te", "2h", "1/3", "2/3", 0.0893], ["Se", "2g", 0, 0, 0.251], ["Se", "2g", 0, 0, 0.4079]], "relaxed_in": "r²SCAN+rVV10", "starting_structure": "a calculated one from the Alexandria database"}, "values": {"host_band_gap_eV": 1.09, "further_charges_may_be_stable": true}, "ground_state": {"method": "r²SCAN+rVV10", "program": "our DFT code", "energy_above_hull_meV_per_atom": 50, "magnetic_order": "none"}, "notes_on_the_results": {"notes": ["Charges from +1 to −1 were calculated, in a supercell of 81 atoms whose images lie 10.1 Å apart. There, at one mean-value k-point, away from Γ, VASP relaxed ten defect structures with PBEsol, and then, with r²SCAN+rVV10, the best at each charge that the defect held. A relaxation stops, often at its first step in the second functional, once it is predicted to gain under 4 meV more in the first or 8 meV in the second, and that gain is counted. One that runs out of steps may have up to 50 meV left. The size correction (after Kumagai and Oba) uses a static permittivity of 6.0 to 16.1 by axis. Of two sites it is on the one that is lowest at a charge of −1, by 0.73 eV in PBEsol. Its other charges were started only there, and on another site its levels may differ.", "VASP then ran HSE06 on three of the defect's structures and on the perfect cell, with the atoms held. Those are the states that were stable in r²SCAN or might become so, and the hybrid hasn't tested any other charge. The valence-band top is the perfect cell's highest level, moved by r²SCAN's step from its k-point to the true top, and the gap of 1.1 eV is HSE06's by our DFT code. These values leave out spin–orbit coupling, which narrows the ground state's gap by 0.24 eV.", "As the Fermi level rises through the gap, the defect's charge goes from 0 to −1. (0/−1) lies 0.12 eV above the valence-band top and 0.97 eV below the conduction-band bottom. No positive state was found to be stable in the gap (though the crossing (+1/0) lies only 0.33 eV inside the valence band).", "Counting from the valence-band top, the study from r²SCAN+rVV10's energies, in the same gap, has (0/−1) at 0.12 eV.", "At a charge of −1, it has 6 Se at 2.75 to 2.77 Å, where W had 6 Se at 2.55 Å. At a charge of 0, with one unpaired electron and 89% of the atoms' spin on six W, it has 6 Se at 2.77 Å, where W had 6 Se at 2.55 Å.", "The 4f electrons of Sm are held in the core, so any band edge, level or trapping that they would bring is left out. Not every starting structure settled in the search for a distortion that traps a hole at a charge of −1, so a lower state at a charge of 0 may have been missed.", "In r²SCAN another spin lay about as low at a charge of −1. The hybrid wasn't run with that spin, so such a charge may be more stable than it seems here."]}, "run_times": {"this_property": ["Our DFT code, r²SCAN single point, 2 runs (9 atoms): 12 s (98 k-points) and 16 s (242 k-points) on 4 vCPUs (AMD EPYC).", "Our DFT code, r²SCAN single point with band energies, 2 runs (9 atoms, 98 k-points): 12 s (bands at 6 k-points) and 16 s (bands at 39 k-points) on 4 vCPUs (AMD EPYC).", "Our DFT code, HSE06 single point with band energies (9 atoms, 128 k-points, bands at 3 k-points): 1.8 min on 16 vCPUs (AMD EPYC).", "Our DFT code, r²SCAN single point with band energies (9 atoms, 162 k-points, bands at 4 k-points): 12 s on 4 vCPUs (AMD EPYC).", "Our DFT code, r²SCAN DFPT Γ-point phonons, permittivity and Born charges with their ground state (9 atoms, 242 k-points, further k-points of its own for the field's response): 75 s on 16 vCPUs (AMD EPYC).", "pydefect, finite-size charge corrections, 13 runs: 2 to 4 s each on 4 vCPUs (AMD EPYC), summing to 38 s.", "Its runs, timed or not, include those on the perfect crystal, and the semilocal search for the defect's structures."]}}